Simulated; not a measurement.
{"formula": "La2ZrS5", "space_group": "Pnma", "property": "band gap under pressure", "method": {"name": "r²SCAN, from cells of slightly less and more volume with the shape and atoms relaxed, at 0 K", "program": "dft", "known_error": "In our tests of r²SCAN on nine mostly stiff crystals without moments, the gap's dE/d ln V was on average 1.0 eV from the measured one and its dE/dP 7 meV per GPa, though a soft crystal's error per GPa can be many times that."}, "notes": ["The remaining notes are on the crystal's structure and ground state.", "The gap in r²SCAN is typically 20 to 30% too narrow, by our tests."], "caution": "Some of these results are doubtful; see the notes after them.", "values": {"gap_slope_with_pressure_meV_per_GPa": -5.3, "gap_slope_with_log_volume_eV": 0.4, "least_direct_gap_slope_with_log_volume_eV": 0.4, "hydrostatic_bulk_modulus_GPa": 75.4}, "structure": {"cell": {"a": 11.599, "b": 8.224, "c": 7.445}, "sites": [["La", "8d", 0.1724, 0.0013, 0.0529], ["Zr", "4c", 0.0093, 0.25, 0.5729], ["S", "4c", 0.0046, 0.25, 0.9417], ["S", "4c", 0.19, 0.25, 0.3576], ["S", "4c", 0.2932, 0.25, 0.8368], ["S", "8d", 0.0762, 0.5339, 0.6739]], "relaxed_in": "r²SCAN", "starting_structure": "a measured one from the Crystallography Open Database"}, "ground_state": {"method": "r²SCAN", "program": "dft", "energy_above_hull_meV_per_atom": 0, "band_gap_eV": 1.42, "magnetic_order": "none"}, "notes_on_the_results": {"notes": ["With 2% less and more volume (steps of 0.02 in ln V), and the shape and atoms relaxed, the pressure changes by +1.59 and −1.42 GPa, which is a bulk modulus of 75.4 GPa. Each 1% of volume changes a by 0.54%, b by 0.05% and c by 0.40%.", "The r²SCAN gap changes by −5 meV when squeezed and by +11 meV when stretched, so dE/d ln V is 0.40 eV and dE/dP is −5.3 meV per GPa. The two sides differ, so that slope is rough.", "The gap stays direct, so the least direct gap has nearly the same slope.", "A slope of under 1 eV in the volume is within the method's error, so even its sign is unsure."]}, "run_times": {"this_property": ["r²SCAN relaxation in a fixed cell, 8 runs (32 atoms, 72 k-points): from 26 s (1 step) to 65 s (5 steps) on 16 vCPUs (AMD EPYC), summing to 6.4 min.", "r²SCAN single point with band energies, 3 runs (32 atoms, 18 k-points, bands at 42 k-points): 26 to 31 s each on 16 vCPUs (AMD EPYC), summing to 85 s.", "Together these used 2.1 vCPU-hours."]}}